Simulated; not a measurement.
{"formula": "Ca3CoN3", "space_group": "Cmcm", "property": "orbital make-up of the electronic states", "method": {"name": "r²SCAN, with Löwdin's projections of the states", "program": "our DFT code", "known_error": "In our tests on 61 crystals, our DFT code and VASP agreed within 0.05 eV on a centre and 1 point on a share nine times in ten, but another choice of orbitals often changes a share by 10 to 60% of itself, and typically moves a centre by 0.1 eV, or by 0.3 for an early metal's d and 0.7 for a metal's p."}, "notes": ["Our DFT code projects the states on free atoms' orbitals, made orthogonal by Löwdin's method, and our own script averages over energy, so counts and shares are approximate.", "A shell's centre is the mean energy of the middle 80% of its filled states, over all its element's atoms, and its marks are the means around their 10% and 90% points. Its count includes its share of the bonds, so a formally empty shell has one too.", "What a shell has below the lowest energy that is counted, as in the 2s bands of N, O and F, is left out, so its count can be short.", "Energies are from the valence-band top, and states are counted down to −12 eV. A shell may have gaps between its marks, so its centre is a mean and needn't be a level. Weight in a distant band can pull a mark far out, and the centre too.", "The shares of the highest filled and the lowest empty state are means over any states that are degenerate with them. Those within 0.3 eV can differ, since a flatter band nearby can outweigh that state.", "The rest of the states lies in shells that aren't named, such as most elements' outer s, or in no orbital, as between the atoms. Most metals' empty p shells aren't projected on, so their neighbours' counts and shares take in part of that weight.", "The empty d shell of Ca is projected on for the shares, and not for the counts.", "The d shell of Ca is wide enough to take in part of the neighbours' states, so its weight in the filled states can be too high.", "The remaining notes are on the crystal's structure and ground state.", "A non-collinear magnetic order, of which none was calculated, may be lower.", "r²SCAN can choose the wrong magnetic order, or give one to a crystal that really has none."], "caution": "The crystal's structure or ground state is in some doubt; see the notes after the results.", "values": {"filled_shells": {"Co 3d": {"electrons_per_atom": 7.3, "centre_eV": -3.06, "lower_mark_eV": -5.1, "upper_mark_eV": -0.7}, "N 2p": {"electrons_per_atom": 4.6, "centre_eV": -2.89, "lower_mark_eV": -4.6, "upper_mark_eV": -1.0}}, "shares_within_0.3_eV_of_the_valence_band_top_percent": {"Co 3d": 52, "N 2p": 38, "Ca 3d": 8, "the rest": 2}, "shares_within_0.3_eV_of_the_conduction_band_bottom_percent": {"N 2p": 39, "Co 3d": 31, "Ca 3d": 21, "the rest": 9}, "shares_of_the_highest_filled_state_percent": {"N 2p": 48, "Co 3d": 45, "Ca 3d": 6, "the rest": 2}, "shares_of_the_lowest_empty_state_percent": {"N 2p": 36, "Co 3d": 35, "Ca 3d": 19, "the rest": 10}}, "structure": {"cell": {"a": 8.505, "b": 9.931, "c": 4.972}, "sites": [["Ca", "4c", 0, 0.1074, 0.25], ["Ca", "8g", 0.2218, 0.3787, 0.25], ["Co", "4c", 0, 0.6896, 0.25], ["N", "4c", 0, 0.876, 0.25], ["N", "8g", 0.1982, 0.634, 0.25]], "relaxed_in": "r²SCAN", "starting_structure": "a calculated one from the Open Quantum Materials Database"}, "ground_state": {"method": "r²SCAN", "program": "our DFT code", "energy_above_hull_meV_per_atom": 23, "magnetic_order": "antiferromagnetic"}, "notes_on_the_results": {"notes": ["The remaining notes are on the crystal's structure and ground state.", "The crystal lies 23 meV per atom above another structure of this formula, one from the Materials Project in space group P6_3/m.", "Calculated moments can open a gap as narrow as this crystal's in one that is really a metal, as r²SCAN's do in TaSe₂, though a real gap may also be wider."]}, "run_times": {"this_property": ["Our DFT code, r²SCAN single point with density of states, 2 runs (28 atoms, 75 k-points, 486-point k-mesh for the density of states, spin-polarised): 2.2 to 2.3 min each on 16 vCPUs (AMD EPYC).", "Of these, the runs added for the analysis of the shells (methods run: r²SCAN) used 35 vCPU-minutes.", "Of these, the runs added for the analysis of the band edges (methods run: r²SCAN) used 37 vCPU-minutes.", "A calculation may also rest on runs that weren't added for it."]}}